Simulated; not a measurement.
{"formula": "La8Sb3AsTe4", "space_group": "R-3m", "property": "electric field gradients and quadrupole couplings", "method": {"name": "r²SCAN+rVV10", "program": "dft", "known_error": "In our tests on 74 crystals, 83 quadrupole couplings of various elements lay typically 10% from the measured ones, and within 25% four times in five, though small ones can be far off."}, "notes": ["The gradients are for atoms at rest. Vzz is the tensor's principal value of largest size. A coupling is the size of eQVzz/h, for the isotope's tabulated quadrupole moment Q (Stone, IAEA, INDC(NDS)-0833, 2021). A site's number counts its element's sites in the structure's order.", "Spin–orbit coupling is left out, which can move the gradients at and beside Sb and Te. In our tests it moved some heavy elements' by next to nothing, and Bi's in Bi₂Se₃ by over half."], "caution": "Some of these results are doubtful; see the notes after them.", "structure": {"cell": {"a": 9.112, "c": 22.462}, "sites": [["La", "6c", 0, 0, 0.2473], ["La", "18h", 0.1619, 0.8381, 0.5782], ["Sb", "9d", 0.5, 0, 0.5], ["As", "3b", 0, 0, 0.5], ["Te", "3a", 0, 0, 0], ["Te", "9e", 0.5, 0, 0]], "relaxed_in": "r²SCAN+rVV10", "starting_structure": "a calculated one from the Alexandria database"}, "values": {"sites": {"La1": {"Vzz_1e21_V_per_m2": 0.26, "asymmetry": 0.0, "isotope": "139La", "quadrupole_coupling_size_MHz": 1.28, "highest_NQR_line_MHz": 0.274}, "La2": {"Vzz_1e21_V_per_m2": 1.08, "asymmetry": 0.21, "isotope": "139La", "quadrupole_coupling_size_MHz": 5.39, "highest_NQR_line_MHz": 1.15}, "Sb": {"Vzz_1e21_V_per_m2": 1.47, "asymmetry": 0.13, "isotope": "121Sb", "quadrupole_coupling_size_MHz": 19.2, "highest_NQR_line_MHz": 5.75}, "As": {"Vzz_1e21_V_per_m2": 1.01, "asymmetry": 0.0, "Vzz_axis": "along c", "isotope": "75As", "quadrupole_coupling_size_MHz": 7.56, "highest_NQR_line_MHz": 3.78}, "Te1": {"Vzz_1e21_V_per_m2": -1.51, "asymmetry": 0.0}, "Te2": {"Vzz_1e21_V_per_m2": 1.22, "asymmetry": 0.72}}}, "ground_state": {"method": "r²SCAN+rVV10", "program": "dft", "energy_above_hull_meV_per_atom": 8, "magnetic_order": "none"}, "notes_on_the_results": {"notes": ["By Löwdin's projections, As's p orbital along the axis of Vzz holds 1.33 electrons, and the two across it 1.32 each on average. These counts move charge from anions to cations, so they compare only between sites with like neighbours, and to about 0.03 electron. In our tests an imbalance of under 0.2 electron followed the gradient poorly.", "At La1, La2, Sb, Te1 and Te2, a coarser mesh of k-points may change the gradient by up to a quarter, or by 0.04 × 10²¹ V/m² where it is small."]}, "run_times": {"this_property": ["r²SCAN+rVV10 single point with electric field gradients, 2 runs (16 atoms): 20 s (6×6×6 k-mesh) and 35 s (7×7×7 k-mesh) on 16 vCPUs (AMD EPYC).", "r²SCAN+rVV10 single point (16 atoms, 432 k-points): 35 s on 16 vCPUs (AMD EPYC).", "Together these used 24 vCPU-minutes."]}}